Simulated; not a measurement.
{"formula": "HfZrO4", "space_group": "P-1", "property": "a dopant's or impurity's charge states, levels and formation energy", "of": {"defect": "Ce on Zr's site"}, "series": ["Guests on Zr's site in HfZrO4 (P-1)", "Ce on Zr's site in different crystals"], "results": {"r²SCAN": {"method": {"name": "r²SCAN supercell at one k-point, searched from several starting structures in PBEsol, corrected for its size, and set against HSE06's band edges, with the energies of the states that are stable or nearly so from a larger supercell of 144 atoms", "program": "VASP 6.6.1 for the supercells and the alignment of the band edges, and our DFT code for the host's permittivities, gap in HSE06 and competing phases, with our own scripts for the search, the relaxations and the size correction", "known_error": "Levels of a 4f shell weren't checked against measurement. In r²SCAN, Eu's lay 1.1 and 2.9 eV nearer the valence band, in two crystals, than an empirical model of spectra puts them. Formation energies were checked only for 8 interstitial 3d metals in Si, and were 0.43 eV (16%) from measured ones on average, and mostly too low.", "formation_energies": "They are VASP's, all raised by 0.03 eV, which is our DFT code's difference from it on single points at a charge of 0, each with its own elements. That is because VASP's PAW files here are lighter."}, "values": {"host_band_gap_in_HSE06_eV": 5.38, "stable_charges": [0, -1], "further_charges_may_be_stable": true, "transition_levels": [{"charges": "0/-1", "above_valence_band_eV": 3.76, "below_conduction_band_eV": 1.62}], "formation_energy_with_fermi_level_at_valence_band_top_eV": {"0": 0.88, "-1": 4.64}, "formation_energy_with_fermi_level_in_mid_gap_eV": 0.88, "growth_for_these_energies": {"favours_the_defect": "most", "chemical_potentials_from_elements_at_0_K_eV": {"Ce": -8.97, "Zr": -9.04}, "in_equilibrium_with": ["solid CeO₂ from the Materials Project", "solid ZrO₂ from the Materials Project"]}, "unpaired_electrons": {"0": 0, "-1": 1}, "capture_of_a_carrier": {"charge_before": -1, "captures": "hole", "zero_phonon_line_eV": 3.76, "relaxation_energy_eV": 0.78, "mean_phonon_energy_meV": 75, "huang_rhys_factor": 10.4, "classical_barrier_to_nonradiative_capture_eV": 2.84, "emission_peak_if_radiative_eV": 2.98, "emission_width_at_300_K_eV": 0.6}}, "bader_charges": {"method": "Bader's partition of r²SCAN's density in our DFT code, on VASP's structures and spins, in units of e. They are usually much smaller than formal charges.", "by_the_cell's_charge": {"+2": {"guest": 2.41, "atom_that_it_replaces": 2.69, "nearest_neighbours": [{"element": "O", "count": 7, "mean_charge": -1.14, "in_the_perfect_crystal": -1.36}]}, "0": {"guest": 2.41, "atom_that_it_replaces": 2.69, "nearest_neighbours": [{"element": "O", "count": 7, "mean_charge": -1.31, "in_the_perfect_crystal": -1.36}]}, "−1": {"guest": 2.13, "atom_that_it_replaces": 2.69, "nearest_neighbours": [{"element": "O", "count": 7, "mean_charge": -1.35, "in_the_perfect_crystal": -1.36}]}}}, "second_code": {"method": "Our DFT code repeated the stable states in r²SCAN as single points on VASP's structures and spins, with its own PAW files and its own energies of the elements. It then searched each for a lower electronic state, with the spin free and the atoms held. The structures, the band edges, any change in a larger supercell and any hydrogen-like estimate are taken from the first calculation, so those aren't checked. For a localised carrier only the closed shell at its structure was repeated, since its energy is taken from that.", "levels_above_valence_band": {"(0/−1)": {"VASP_eV": 3.76, "dft_eV": 3.8, "difference_as_percent_of_the_gap": 0.8}}, "formation_energy_from_the_elements_in_mid_gap": {"VASP_eV": 0.92, "dft_eV": 0.95, "difference_as_percent": 3.5}, "search_by_charge": {"+2": "It found no state more than 0.05 eV lower.", "0": "It found no state more than 0.05 eV lower.", "−1": "It found no state more than 0.05 eV lower."}}, "g0w0": {"method": "Our DFT code ran G₀W₀ from r²SCAN, without spin–orbit coupling, on the host's own cell, with a k-mesh of 3×3×3, and on the defect's closed shells, with the supercell's 72 sites and one k-point. A closed shell's quasiparticle gives the level with the atoms held, and our own code corrects that for the cell's size, taking its charge as a point. VASP's energy of the relaxation that follows is added where an electron leaves, and subtracted where one arrives. A level that takes several electrons at once is the mean of its steps. These levels weren't converged in the cell's size or checked against measurements, and a d or f level can depend strongly on the functional from which G₀W₀ starts.", "host's_gap_eV": 5.74, "levels": {"(0/−1)": {"r²SCAN's_level_as_percent_of_HSE06's_gap": 70, "G₀W₀'s_level_above_its_valence_band_eV": 3.65, "as_percent_of_its_gap": 64, "steps": [{"from_charge": 0, "to_charge": -1, "G₀W₀'s_level_with_the_atoms_held_eV": 4.35, "r²SCAN's_relaxation_energy_eV": 0.68, "change_in_a_larger_supercell_eV": -0.03}]}}}}, "HSE06": {"method": {"name": "HSE06 supercell at one k-point, with the atoms relaxed from where r²SCAN left them after a search in PBEsol, and corrected for its size, with r²SCAN's changes of energy in a larger supercell of 144 atoms", "program": "Our DFT code, after the semilocal runs in VASP 6.6.1, with our own scripts for the search, the relaxations and the size correction", "known_error": "Levels of a 4f shell weren't checked against measurement. In r²SCAN, Eu's lay 1.1 and 2.9 eV nearer the valence band, in two crystals, than an empirical model of spectra puts them."}, "values": {"host_band_gap_eV": 5.45, "stable_charges": [0, -1], "further_charges_may_be_stable": true, "transition_levels": [{"charges": "0/-1", "above_valence_band_eV": 3.58, "below_conduction_band_eV": 1.87}]}}, "DD-RSH-CAM": {"method": {"name": "DD-RSH-CAM supercell at one k-point, with the atoms relaxed from where r²SCAN left them after a search in PBEsol, and corrected for its size, with r²SCAN's changes of energy in a larger supercell of 144 atoms", "program": "Our DFT code, after the semilocal runs in VASP 6.6.1, with our own scripts for the search, the relaxations and the size correction", "known_error": "Levels of a 4f shell weren't checked against measurement. In r²SCAN, Eu's lay 1.1 and 2.9 eV nearer the valence band, in two crystals, than an empirical model of spectra puts them."}, "values": {"host_band_gap_eV": 6.53, "stable_charges": [0, -1], "further_charges_may_be_stable": true, "transition_levels": [{"charges": "0/-1", "above_valence_band_eV": 4.4, "below_conduction_band_eV": 2.13}], "capture_of_a_carrier": {"charge_before": -1, "captures": "hole", "zero_phonon_line_eV": 4.4, "relaxation_energy_eV": 1.17, "mean_phonon_energy_meV": 78, "huang_rhys_factor": 15.1, "classical_barrier_to_nonradiative_capture_eV": 2.22, "emission_peak_if_radiative_eV": 3.23, "emission_width_at_300_K_eV": 0.75}}}}, "formation_energy_from_the_elements_in_mid_gap": {"about": "The guest comes from its element at 0 K, and any atom that it replaces returns to its own, so no compound limits their chemical potentials. The Fermi level is in the middle of HSE06's gap, and each method has its own lowest charge there. The elements have r²SCAN's structures and magnetic orders in each method, but for weak moments and moves worth under 0.05 eV, and any change that r²SCAN found in a larger supercell is added in each. Unless it's noted otherwise, the r²SCAN and rev-vdW-DF2 values are VASP's, shifted by our DFT code's difference from it on single points in r²SCAN. The HSE06 value comes from the same code and supercells as its levels, with no dispersion forces. The rev-vdW-DF2 value comes from single points in VASP on r²SCAN's structures and spins, at each charge within 0.5 eV of the lowest in r²SCAN. HSE06's and rev-vdW-DF2's formation energies haven't been checked against measurements. HSE06's value rests on elemental Ce and Zr, and a hybrid is poorly suited to a metal with partly filled d bands.", "r²SCAN": {"program": "VASP, shifted towards our DFT code", "charge": 0, "energy_eV": 0.95}, "HSE06": {"program": "our DFT code", "charge": 0, "energy_eV": 0.42, "by_charge_with_fermi_level_at_valence_band_top_eV": {"0": 0.42, "−1": 4.0}}, "rev-vdW-DF2": {"program": "VASP, shifted towards our DFT code", "charge": 0, "energy_eV": 0.98}, "agreement": {"on_the_sign": "they agree", "spread_eV": 0.56, "spread_as_percent_of_the_mean_size": 71}}, "explaining_quantities": {"about": "These are for the first supercell, and the charges that came out stable, except those whose energy is only an estimate. Each functional relaxes from the last one's structure, and stops once it's predicted to gain under 8 meV more (16 in r²SCAN, after its first step), so distances may be a few hundredths of an Å off its own minimum, or still the last one's. One k-point can split bonds that should be equal, by as much as 6% for a soft centre in a narrow gap, and so a splitting of that size doesn't show a real distortion. A guest's move off its site may be false too. Orbitals are Kohn–Sham ones at the supercell's one k-point, which misses the band edges, and count from that functional's own valence-band top with no correction for the cell's charge, so they aren't transition levels. The nearest atoms needn't all be bonded.", "host_band_edges_on_r²SCAN's_structure_with_the_mean_potentials_aligned": {"r²SCAN": {"valence_band_top_eV": 0.0, "conduction_band_bottom_eV": 4.29}, "HSE06": {"valence_band_top_eV": -0.7, "conduction_band_bottom_eV": 4.68}}, "host_static_permittivity_in_r²SCAN_principal_values": [15.5, 19.6, 21.4], "r²SCAN": {"moments_and_shares": "within VASP's atomic spheres", "nearest_atoms_of_the_replaced_atom_Å": {"O": [2.06, 2.07, 2.15, 2.16, 2.18, 2.26, 2.27]}, "by_charge": {"+2": {"is_settled": false, "nearest_atoms_Å": {"O": [2.14, 2.16, 2.24, 2.27, 2.31, 2.32, 2.37]}, "guest_off_its_site_Å": 0.21, "largest_move_of_a_host_atom_Å": 1.02, "the_cell's_moment_μB": 0, "highest_filled_orbital": {"eV": -0.09, "percent_on_the_guest": 1}, "lowest_empty_orbital": {"eV": 2.04, "percent_on_the_guest": 98}}, "+1": {"is_settled": false, "nearest_atoms_Å": {"O": [2.14, 2.16, 2.26, 2.29, 2.32, 2.35, 2.38]}, "guest_off_its_site_Å": 0.07, "largest_move_of_a_host_atom_Å": 0.19, "percent_of_the_trapped_carrier_on_the_guest": 1}, "0": {"no_atom_moved_in_this_functional": true, "nearest_atoms_Å": {"O": [2.15, 2.16, 2.26, 2.26, 2.31, 2.34, 2.38]}, "guest_off_its_site_Å": 0.05, "largest_move_of_a_host_atom_Å": 0.14, "the_cell's_moment_μB": 0, "highest_filled_orbital": {"eV": -0.06, "percent_on_the_guest": 0}, "lowest_empty_orbital": {"eV": 2.34, "percent_on_the_guest": 98}}, "-1": {"nearest_atoms_Å": {"O": [2.22, 2.24, 2.31, 2.35, 2.4, 2.41, 2.43]}, "guest_off_its_site_Å": 0.08, "largest_move_of_a_host_atom_Å": 0.23, "the_cell's_moment_μB": 1, "moment_on_the_guest_μB": 0.9, "highest_filled_orbital": {"eV": 4.1, "percent_on_the_guest": 94}, "lowest_empty_orbital": {"eV": 4.5, "percent_on_the_guest": 1}}}}, "HSE06": {"moments_and_shares": "Hirshfeld's and Voronoi's, in our DFT code", "nearest_atoms_of_the_replaced_atom_Å": {"O": [2.05, 2.06, 2.14, 2.16, 2.17, 2.26, 2.27]}, "by_charge": {"+2": {"is_settled": false, "nearest_atoms_Å": {"O": [2.11, 2.14, 2.22, 2.25, 2.3, 2.3, 2.35]}, "guest_off_its_site_Å": 0.21, "largest_move_of_a_host_atom_Å": 1.03, "the_cell's_moment_μB": 0, "highest_filled_orbital": {"eV": -0.1, "percent_on_the_guest": 1}, "lowest_empty_orbital": {"eV": 3.92, "percent_on_the_guest": 91}}, "0": {"nearest_atoms_Å": {"O": [2.12, 2.14, 2.24, 2.24, 2.29, 2.34, 2.36]}, "guest_off_its_site_Å": 0.05, "largest_move_of_a_host_atom_Å": 0.12, "the_cell's_moment_μB": 0, "highest_filled_orbital": {"eV": -0.06, "percent_on_the_guest": 0}, "lowest_empty_orbital": {"eV": 4.31, "percent_on_the_guest": 93}}, "-1": {"nearest_atoms_Å": {"O": [2.23, 2.24, 2.31, 2.36, 2.4, 2.41, 2.43]}, "guest_off_its_site_Å": 0.09, "largest_move_of_a_host_atom_Å": 0.24, "the_cell's_moment_μB": 1, "moment_on_the_guest_μB": 0.98, "highest_filled_orbital": {"eV": 3.31, "percent_on_the_guest": 94}, "lowest_empty_orbital": {"eV": 5.68, "percent_on_the_guest": 1}}}}, "DD-RSH-CAM": {"moments_and_shares": "Hirshfeld's and Voronoi's, in our DFT code", "nearest_atoms_of_the_replaced_atom_Å": {"O": [2.05, 2.06, 2.13, 2.15, 2.16, 2.26, 2.28]}, "by_charge": {"+2": {"is_settled": false, "nearest_atoms_Å": {"O": [2.12, 2.15, 2.22, 2.24, 2.29, 2.3, 2.36]}, "guest_off_its_site_Å": 0.22, "largest_move_of_a_host_atom_Å": 1.05, "the_cell's_moment_μB": 0, "highest_filled_orbital": {"eV": -0.09, "percent_on_the_guest": 0}, "lowest_empty_orbital": {"eV": 6.05, "percent_on_the_guest": 70}}, "0": {"nearest_atoms_Å": {"O": [2.13, 2.13, 2.24, 2.24, 2.27, 2.35, 2.35]}, "guest_off_its_site_Å": 0.05, "largest_move_of_a_host_atom_Å": 0.12, "the_cell's_moment_μB": 0, "highest_filled_orbital": {"eV": -0.06, "percent_on_the_guest": 0}, "lowest_empty_orbital": {"eV": 6.59, "percent_on_the_guest": 57}}, "-1": {"nearest_atoms_Å": {"O": [2.22, 2.24, 2.31, 2.36, 2.41, 2.43, 2.43]}, "guest_off_its_site_Å": 0.1, "largest_move_of_a_host_atom_Å": 0.25, "the_cell's_moment_μB": 1, "moment_on_the_guest_μB": 0.99, "highest_filled_orbital": {"eV": 2.36, "percent_on_the_guest": 94}, "lowest_empty_orbital": {"eV": 6.77, "percent_on_the_guest": 0}}}}}, "structure": {"host": {"relaxed_in": "r²SCAN", "relaxed_by": "our DFT code", "cell": {"a": 5.133, "b": 5.204, "c": 5.312, "alpha": 89.89, "beta": 80.57, "gamma": 89.85}, "sites": [["Hf", "2i", 0.2229, 0.4587, 0.2084], ["Zr", "2i", 0.2246, 0.0427, 0.7095], ["O", "2i", 0.0505, 0.7554, 0.9784], ["O", "2i", 0.052, 0.7403, 0.4782], ["O", "2i", 0.4289, 0.167, 0.3435], ["O", "2i", 0.4318, 0.3345, 0.8447]], "starting_structure": "an ordered model of a disordered alloy, made by putting other elements into a structure from the Materials Project or the Crystallography Open Database and relaxing it with the learned potential PET-OMat"}, "defect_in_r²SCAN": {"supercell_vectors_Å": [[-6.006, 5.199, -5.218], [-6.042, -5.209, -5.214], [-3.35, 0.023, 10.493]], "the_16_nearest_atoms_from_the_guest_by_charge_Å": {"+2, not settled": [["O", 1.93, -0.85, -0.32], ["O", -0.71, -1.41, 1.48], ["O", -1.14, -1.45, -1.28], ["O", 1.19, 1.91, -0.32], ["O", -0.97, 1.3, 1.64], ["O", -1.56, 1.32, -1.1], ["O", 1.1, 1.27, -1.67], ["Hf", -2.26, -2.48, 0.41], ["Zr", 2.66, -0.28, -2.25], ["Zr", -1.76, -0.25, 3.06], ["O", -3.4, -0.97, -0.38], ["Zr", -2.72, -0.3, -2.28], ["Hf", -2.15, 2.82, 0.39], ["O", 1.26, -1.62, -2.92], ["O", 2.18, -1.77, 2.3], ["Hf", -0.48, 2.46, -2.65]], "+1, not settled": [["O", 1.81, -1.09, -0.35], ["O", 1.17, 1.66, 0.73], ["O", 0.72, 0.71, -2.02], ["O", -0.82, -1.52, 1.51], ["O", -1.67, 1.23, -1.03], ["O", -1.19, -1.6, -1.24], ["O", -1.2, 1.18, 1.69], ["Zr", 2.44, -0.44, -2.26], ["Hf", 0.42, 2.26, 2.61], ["Hf", -0.49, 2.22, -2.66], ["Hf", -2.29, -2.62, 0.39], ["Hf", -2.25, 2.66, 0.43], ["Zr", -2.72, -0.38, -2.19], ["Zr", -1.77, -0.31, 3.09], ["O", -3.42, -1.03, -0.2], ["O", 2.09, -1.9, 2.29]], "0": [["O", 1.83, -1.07, -0.33], ["O", 1.18, 1.65, 0.74], ["O", 0.74, 0.72, -2.01], ["O", -0.76, -1.53, 1.49], ["O", -1.66, 1.23, -1.03], ["O", -1.19, -1.6, -1.23], ["O", -1.2, 1.15, 1.7], ["Zr", 2.47, -0.42, -2.25], ["Hf", 0.41, 2.24, 2.62], ["Hf", -0.48, 2.22, -2.64], ["Hf", -2.29, -2.59, 0.45], ["Hf", -2.25, 2.65, 0.44], ["Zr", -2.72, -0.4, -2.19], ["O", -3.42, -1.04, -0.25], ["Zr", -1.83, -0.4, 3.07], ["O", 2.11, -1.91, 2.31]], "-1": [["O", 1.92, -1.05, -0.37], ["O", 1.19, 1.75, 0.73], ["O", -0.8, -1.55, 1.52], ["O", 0.74, 0.72, -2.11], ["O", -1.23, -1.63, -1.27], ["O", -1.72, 1.29, -1.09], ["O", -1.23, 1.19, 1.72], ["Zr", 2.46, -0.39, -2.27], ["Hf", 0.42, 2.26, 2.6], ["Hf", -2.3, -2.57, 0.44], ["Hf", -2.23, 2.66, 0.41], ["Hf", -0.48, 2.23, -2.66], ["Zr", -2.71, -0.37, -2.2], ["O", -3.42, -0.99, -0.24], ["Zr", -1.83, -0.38, 3.05], ["O", 2.1, -1.89, 2.29]]}}}, "notes": {"on all the methods": ["Charges from +2 to −2 were calculated, in a supercell of 72 atoms whose images lie 9.5 Å apart. There, at one mean-value k-point, away from Γ, VASP relaxed 65 defect structures with PBEsol, and then, with r²SCAN, the best at each charge that the defect held. A relaxation stops, often at its first step in the second functional, once it is predicted to gain under 4 meV more in the first or 8 meV in the second (16 after its first step), and that gain is counted. One that runs out of steps may have up to 50 meV left. The size correction (after Kumagai and Oba) uses a static permittivity of 16 to 21 by axis. Of the structures in PBEsol, 20 began from random distortions, at charges of +2, 0 and −1, and eleven of these came to no usable end. Where PBEsol left other forms near the best there, the lowest few were relaxed in r²SCAN too. That stage found no clearly lower state that is counted.", "An electron that might trap itself beside it wasn't sought.", "This Ce has no valence electron left to give once the defect's charge is 0, so at +2 the further holes are on the host's atoms.", "Only the nearest neighbours are listed, so longer bonds may be left out.", "Every value leaves out spin–orbit coupling, which in r²SCAN hardly changes the host's gap.", "The host was relaxed with its symmetry kept. On a coarser k-mesh that both codes took, VASP's gap with the supercell's PAW files differs from our DFT code's in HSE06 by −0.027 eV (−0.5%), and in DD-RSH-CAM by −0.047 eV (−0.7%). The conduction-band bottom is set by our DFT code's gap, so depths below it from VASP's cells would change by as much against VASP's own.", "DD-RSH-CAM's share of exact exchange comes from the electronic permittivity in r²SCAN, and wasn't made self-consistent. Fitted to the screening in the random-phase approximation on r²SCAN's bands, its inverse range is 1.49 Å⁻¹.", "The search can still miss a lower structure. In 91 settled defects of a random sample, twelve further random starting structures at each charge that they held lowered the least energy at some Fermi level by over 0.1 eV in 11, in r²SCAN's first supercell. The median of those falls was 0.4 eV (17% of the gap), and the largest 1.9 eV. Counting unstable charges too, 27 of 424 states fell by over 0.1 eV. This record's values include no such further random structures.", "To scale any error here, 0.1 eV is 1.9% of this crystal's gap in HSE06. The tests and other runs of ours that the methods' notes cite mostly used earlier builds of the programs."], "on r²SCAN": ["Aligned by the mean electrostatic potential, HSE06's valence-band top lies 0.70 eV below r²SCAN's, and its conduction-band bottom 0.39 eV above r²SCAN's, whose gap is 4.29 eV with the supercell's settings. Unless it is said below, a deep level stays put while those edges move, so its depth changes by that edge's shift.", "With r²SCAN, VASP also relaxed the states that are stable or nearly so in a larger supercell, of 144 atoms whose images lie 12.4 Å apart, and corrected them likewise. That changed their energies by +0.12 eV at +2, 0.00 eV at +1 with the hole trapped, −0.02 eV at 0 and −0.05 eV at −1. The results include those changes, while the structures and the relaxation that follows a capture are the first cell's. Any other charge takes the change of the nearest one that was repeated without a trapped carrier. Counting from the valence-band top, the first cell alone gave (+2/+1) at 0.36 eV; (+1/0) at 0.49 eV; (0/−1) at 3.79 eV. Not all of that is settled.", "At a charge of 0, it has 7 O at 2.15 to 2.38 Å, where Zr had 7 O at 2.05 to 2.27 Å. At a charge of −1, with one unpaired electron and 91% of the atoms' spin on one Ce, it has 7 O at 2.22 to 2.43 Å, where Zr had 7 O at 2.05 to 2.27 Å. At a charge of +2, it has 7 O at 2.14 to 2.37 Å, where Zr had 7 O at 2.05 to 2.27 Å, and one O atom has moved 1.0 Å off its site, and two O have formed a bond of 1.49 Å. At a charge of +1 the defect has the localised hole. 63% of its orbital is on one O, with 8% on another O nearby. The first O's 2 bonds to Hf, of 2.03 to 2.16 Å, lengthen by 0.09 Å, and its bond to Zr, of 2.07 Å, lengthens by 0.13 Å.", "At a charge of −1 the defect can capture a hole from the valence-band top, which frees 3.76 eV. The atoms then move, by 1.2 amu^½ Å in mass-weighted distance, and give 0.78 eV to phonons, so the emission peaks at 2.98 eV. Of that relaxation, 0.31 eV is the correction for the cell's size, mostly for the ions' polarisation beyond it. The motion and its forces are only those within the cell. By the forces that set off that motion, the phonons' mean energy is 75 meV, and so the Huang–Rhys factor is 10. That makes the band 0.57 eV wide at half its height in the cold, and 0.60 eV at 300 K. The two states' parabolas cross 2.8 eV up, which is the classical barrier to capture without light. Any error in HSE06's gap passes into these energies. Stiff modes rule the phonons' mean energy, so the Huang–Rhys factor is a lower bound. This isn't the light of a transition within Ce's own d or f shells, which wasn't calculated. The hole is taken from its band's edge, though by this method it first traps itself in this crystal, by 0.35 eV, which would lower the zero-phonon line by as much. In our tests of an earlier version of this method in GaN, emission peaks were 0.15 to 0.9 eV too low, or 4 to 26% of its gap.", "Where Ce has a partly filled d or f shell, its levels are less sure, since r²SCAN misplaces such a shell. Spin–orbit coupling is left out, though it is strong in the f shell of Ce.", "At a charge of +2, some of the holes are in a bond between the host's own O atoms. In r²SCAN the lowest such bond that we found in the perfect crystal, calculated likewise, has its own level (+2/0) 0.42 eV above the valence-band top. The defect's state in r²SCAN lies 0.13 eV higher than it would with such holes in such bonds far away, so they are taken as the host's, and that method counts no charge from +2 up. A hole traps itself beside it by 0.47 eV, and in the perfect crystal by 0.35 eV, so the defect hardly binds it, and the energy and levels at a charge of +1 aren't counted. Whether a charge more positive than 0 is stable isn't known, since that turns on an energy that this method can't give.", "These numbers aren't settled, and are only for information. With the Fermi level at the valence-band top, the formation energy came out at 0.17 eV at a charge of +2 and 0.41 eV at +1. A localised carrier's energy is from an orbital of the distorted cell without it, and moves with its band edge from r²SCAN to HSE06. Counted from the valence-band top, the runs put the level (+2/+1) at 0.24 eV and the level (+1/0) at 0.47 eV.", "O₂ is taken as no richer than at 1000 K and 1 bar, and all else is at 0 K. With the Fermi level less than 0.74 eV below the conduction-band bottom its energy is below zero, so it would form until it had pushed the Fermi level back.", "HSE06 often makes so wide a gap too narrow, by a few tenths of an eV or, in the widest, by over 2 eV, so levels may lie further from one edge or both than is given, and one just inside the true gap may be missed. The edges' error also passes into the formation energies of charged states, and of those with a shallow or localised carrier.", "The chemical potentials rest on energies at 0 K in r²SCAN, by our DFT code, of the elements, the host and any competing phases, each relaxed within its symmetry and searched for lower magnetic states in small cells. Those phases were picked from lists of known and predicted crystals by earlier calculations and learned potentials' estimates, so one may have been missed. Unmeasured cells that seem to be only the host with a little of the guest weren't counted.", "The formation energy depends only on the difference between the two chemical potentials, and other pairs may give the same."], "on HSE06": ["Our DFT code then relaxed the perfect cell and four of the defect's structures in HSE06, on the same lattice. The perfect cell's atoms moved by up to 0.02 Å, which gained 0.10 eV, and the defect's structures were given the same moves beforehand. The valence-band top and the gap of 5.45 eV are HSE06's by our DFT code for the crystal's own cell, whose atoms were relaxed likewise, but on a k-mesh and with its symmetry kept. That widened the gap by 0.07 eV.", "The study in r²SCAN has these doubts. At a charge of +2, some of the holes are in a bond between the host's own O atoms. In r²SCAN the lowest such bond that we found in the perfect crystal, calculated likewise, has its own level (+2/0) 0.42 eV above the valence-band top. The defect's state in r²SCAN lies 0.13 eV higher than it would with such holes in such bonds far away, so they are taken as the host's, and that method counts no charge from +2 up. A hole traps itself beside it by 0.47 eV, and in the perfect crystal by 0.35 eV, so the defect hardly binds it, and the energy and levels at a charge of +1 aren't counted. Whether a charge more positive than 0 is stable isn't known, since that turns on an energy that this method can't give. The hybrid started only from its structures, so a level beside a charge of +1 isn't settled here either.", "At a charge of +2, some of the holes are in a bond between the host's own O atoms. In HSE06 the lowest such bond that we found in the perfect crystal, calculated likewise, has its own level (+2/0) 0.58 eV above the valence-band top. The defect's state in HSE06 lies 0.18 eV higher than it would with such holes in such bonds far away, so they are taken as the host's, and that method counts no charge from +2 up. Whether a charge more positive than 0 is stable isn't known.", "At each structure's end our DFT code searched for a lower electronic state, with the net spin free. The atoms were held in that search, so it can miss a state that is lower only once they have moved. For the states that count it found none more than 0.03 eV lower.", "With r²SCAN, VASP also relaxed the states that are stable or nearly so in a larger supercell, of 144 atoms whose images lie 12.4 Å apart, and corrected them likewise. That changed their energies by +0.12 eV at +2, 0.00 eV at +1, −0.02 eV at 0 and −0.05 eV at −1. HSE06 wasn't run in that cell, and its energies at those charges are given the same changes. Any other charge takes the change of the nearest one that was repeated without a trapped carrier. Where its own hole is spread and not trapped, that state takes the change of the one without it.", "As the Fermi level rises through the gap, the defect's charge seems to go from +2 to 0, then −1. (+2/0) isn't settled, and came out 0.49 eV above the valence-band top and 4.96 eV below the conduction-band bottom.", "Counting from the valence-band top, the study from r²SCAN's energies, in HSE06's gap of 5.38 eV on r²SCAN's structure, has (+2/+1) unsettled at 0.24 eV; (+1/0) at 0.47 eV; (0/−1) at 3.76 eV. That study's energy at a charge of +1 isn't plain r²SCAN's, whose self-interaction tends to spread a carrier. The trapped hole's energy is taken from its orbital, as calculated in the same structure without that carrier. Not all of that study's levels are settled.", "At a charge of 0, it has 7 O at 2.12 to 2.36 Å, where Zr had 7 O at 2.04 to 2.27 Å. At a charge of −1, with one unpaired electron and 98% of the atoms' spin on one Ce, it has 7 O at 2.23 to 2.43 Å, where Zr had 7 O at 2.04 to 2.27 Å. At a charge of +2, it has 7 O at 2.11 to 2.35 Å, where Zr had 7 O at 2.04 to 2.27 Å, and one O atom has moved 1.0 Å off its site, and two O have formed a bond of 1.46 Å.", "The defect's own relaxation in HSE06 gained 0.04 eV at +2, 0.02 eV at +1, 0.01 eV at 0 and 0.01 eV at −1. With self-interaction taken out, the study in r²SCAN traps a hole 0.47 eV from the valence-band top, at a charge of +1. Methods can differ by half an eV or more on such a carrier, even on one structure.", "Of that relaxation, 0.34 eV is the correction for the cell's size, mostly for the ions' polarisation beyond it. The motion and its forces are only those within the cell. By the forces that set off that motion, the phonons' mean energy is 77 meV, and so the Huang–Rhys factor is 14. That makes the band 0.68 eV wide at half its height in the cold, and 0.72 eV at 300 K. The two states' parabolas cross 1.4 eV up, which is the classical barrier to capture without light. Any error in HSE06's gap passes into these energies. Stiff modes rule the phonons' mean energy, so the Huang–Rhys factor is a lower bound. This isn't the light of a transition within Ce's own d or f shells, which wasn't calculated. This hybrid's light, as it's calculated here, wasn't checked against measurement.", "Where Ce has a partly filled d or f shell, its levels are less sure, since its starting structures and spins come from semilocal functionals, and a hybrid too can misplace such a shell. Spin–orbit coupling is left out, though it is strong in the f shell of Ce.", "HSE06 often makes so wide a gap too narrow, by a few tenths of an eV or, in the widest, by over 2 eV, so levels may lie further from one edge or both than is given, and one just inside the true gap may be missed."], "on DD-RSH-CAM": ["Our DFT code then relaxed the perfect cell and four of the defect's structures in DD-RSH-CAM, on the same lattice. The perfect cell's atoms moved by up to 0.06 Å, which gained 0.20 eV, and the defect's structures were given the same moves beforehand. The valence-band top and the gap of 6.53 eV are DD-RSH-CAM's by our DFT code for the crystal's own cell, whose atoms were relaxed likewise, but on a k-mesh and with its symmetry kept. That widened the gap by 0.14 eV. DD-RSH-CAM's share of exact exchange falls from 100% at short range to 21% at long range, which is the inverse of the crystal's electronic permittivity, and is half way between at 0.3 Å. Where a band edge is made of d levels whose shell isn't full, DD-RSH-CAM's gap can be far too wide: by 1 to 3 eV in the monoxides from MnO to NiO (Liu et al., 2020, J. Phys.: Condens. Matter 32, 015502). In our tests it is 0.7 eV too wide in TiO₂, whose shell is empty, and in LiCoO₂, whose cobalt has no moment, it is 6.5 eV where HSE06 gives 4.2.", "The study in r²SCAN has these doubts. At a charge of +2, some of the holes are in a bond between the host's own O atoms. In r²SCAN the lowest such bond that we found in the perfect crystal, calculated likewise, has its own level (+2/0) 0.42 eV above the valence-band top. The defect's state in r²SCAN lies 0.13 eV higher than it would with such holes in such bonds far away, so they are taken as the host's, and that method counts no charge from +2 up. A hole traps itself beside it by 0.47 eV, and in the perfect crystal by 0.35 eV, so the defect hardly binds it, and the energy and levels at a charge of +1 aren't counted. Whether a charge more positive than 0 is stable isn't known, since that turns on an energy that this method can't give. The hybrid started only from its structures, so a level beside a charge of +1 isn't settled here either.", "At a charge of +2, some of the holes are in a bond between the host's own O atoms. In DD-RSH-CAM the lowest such bond that we found in the perfect crystal, calculated likewise, has its own level (+2/0) 1.29 eV above the valence-band top. The defect's state in DD-RSH-CAM lies 0.22 eV higher than it would with such holes in such bonds far away, so they are taken as the host's, and that method counts no charge from +2 up. Whether a charge more positive than 0 is stable isn't known.", "At each structure's end our DFT code searched for a lower electronic state, with the net spin free. The atoms were held in that search, so it can miss a state that is lower only once they have moved. For the states that count it found none more than 0.03 eV lower.", "With r²SCAN, VASP also relaxed the states that are stable or nearly so in a larger supercell, of 144 atoms whose images lie 12.4 Å apart, and corrected them likewise. That changed their energies by +0.12 eV at +2, 0.00 eV at +1, −0.02 eV at 0 and −0.05 eV at −1. DD-RSH-CAM wasn't run in that cell, and its energies at those charges are given the same changes. Any other charge takes the change of the nearest one that was repeated without a trapped carrier. Where its own hole is spread and not trapped, that state takes the change of the one without it.", "As the Fermi level rises through the gap, the defect's charge seems to go from +2 to 0, then −1. (+2/0) isn't settled, and came out 1.18 eV above the valence-band top and 5.35 eV below the conduction-band bottom. It takes more than one electron at once, but there the charge +1 lies 0.04 eV higher, so near that a negative U isn't shown. (0/−1) lies 4.40 eV above the valence-band top and 2.13 eV below the conduction-band bottom.", "Counting from the valence-band top, the study from r²SCAN's energies, in HSE06's gap of 5.4 eV, has (+2/+1) unsettled at 0.24 eV; (+1/0) at 0.47 eV; (0/−1) at 3.76 eV. That puts (+1/0) 4.91 eV and (0/−1) 1.62 eV below HSE06's conduction-band bottom. That study's energy at a charge of +1 isn't plain r²SCAN's, whose self-interaction tends to spread a carrier. The trapped hole's energy is taken from its orbital, as calculated in the same structure without that carrier. Not all of that study's levels are settled.", "At a charge of 0, it has 7 O at 2.13 to 2.35 Å, where Zr had 7 O at 2.04 to 2.28 Å. At a charge of −1, with one unpaired electron and 98% of the atoms' spin on one Ce, it has 7 O at 2.22 to 2.43 Å, where Zr had 7 O at 2.04 to 2.28 Å. At a charge of +2, it has 7 O at 2.12 to 2.36 Å, where Zr had 7 O at 2.04 to 2.28 Å, and one O atom has moved 1.0 Å off its site, and two O have formed a bond of 1.44 Å.", "The defect's own relaxation in DD-RSH-CAM gained 0.06 eV at +2, 0.08 eV at +1, 0.01 eV at 0 and 0.03 eV at −1. With self-interaction taken out, the study in r²SCAN traps a hole 0.47 eV from the valence-band top, at a charge of +1. Methods can differ by half an eV or more on such a carrier, even on one structure.", "At a charge of −1 the defect can capture a hole from the valence-band top, which frees 4.40 eV. The atoms then move, by 1.6 amu^½ Å in mass-weighted distance, and give 1.17 eV to phonons, so the emission peaks at 3.23 eV. Of that relaxation, 0.35 eV is the correction for the cell's size, mostly for the ions' polarisation beyond it. The motion and its forces are only those within the cell. By the forces that set off that motion, the phonons' mean energy is 78 meV, and so the Huang–Rhys factor is 15. That makes the band 0.71 eV wide at half its height in the cold, and 0.75 eV at 300 K. The two states' parabolas cross 2.2 eV up, which is the classical barrier to capture without light. Any error in DD-RSH-CAM's gap passes into these energies. Stiff modes rule the phonons' mean energy, so the Huang–Rhys factor is a lower bound. This isn't the light of a transition within Ce's own d or f shells, which wasn't calculated. This hybrid's light, as it's calculated here, wasn't checked against measurement.", "Where Ce has a partly filled d or f shell, its levels are less sure, since its starting structures and spins come from semilocal functionals, and a hybrid too can misplace such a shell. Spin–orbit coupling is left out, though it is strong in the f shell of Ce."]}, "run_times": ["HSE06 single point, with a search for lower states, in our DFT code, 2 runs (72 atoms): 254 to 518 s each on 8 vCPUs (AMD EPYC).", "HSE06 relaxation, with a search for lower states, in our DFT code, 5 runs (72 atoms): 307 to 3,127 s each on 8 vCPUs (AMD EPYC, Intel Xeon).", "HSE06 band edges of the host in our DFT code (12 atoms): 26 s on 16 vCPUs (AMD EPYC).", "HSE06 relaxation of the host's own cell in our DFT code (12 atoms): 180 s on 8 vCPUs (Intel Xeon).", "HSE06 band edges of the host in our DFT code (12 atoms): 40 s on 8 vCPUs (AMD EPYC).", "DD-RSH-CAM single point, with a search for lower states, in our DFT code, 2 runs (72 atoms): 430 to 738 s each on 8 vCPUs (AMD EPYC).", "DD-RSH-CAM relaxation, with a search for lower states, in our DFT code, 5 runs (72 atoms): 609 to 9,299 s each on 8 vCPUs (AMD EPYC, Intel Xeon).", "DD-RSH-CAM band edges of the host in our DFT code (12 atoms): 32 s on 16 vCPUs (AMD EPYC).", "DD-RSH-CAM relaxation of the host's own cell in our DFT code (12 atoms): 278 s on 8 vCPUs (Intel Xeon).", "DD-RSH-CAM band edges of the host in our DFT code (12 atoms): 132 s on 8 vCPUs (AMD EPYC).", "HSE06 single point of a reference in our DFT code, 2 runs (1 to 2 atoms): 25 to 41 s each on 8 vCPUs (AMD EPYC).", "r²SCAN single point, with a search for lower states, in our DFT code, 5 runs (72 atoms): 38 to 184 s each on 8 vCPUs (AMD EPYC).", "r²SCAN single point of a reference in our DFT code, 2 runs (1 to 2 atoms): 3 to 8 s each on 8 vCPUs (AMD EPYC).", "G₀W₀ of the host in our DFT code (12 atoms): 14 s on 16 vCPUs (AMD EPYC).", "G₀W₀ of a doped supercell in our DFT code (72 atoms): 76 s on 16 vCPUs (Intel Xeon)."]}